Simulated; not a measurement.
{"subject": "Diffusion of one Rh adatom at a close-packed step of Nb(110)", "series": ["Adatoms at a close-packed step of Nb(110), in which the adatom changes", "Rh adatoms at a close-packed step of metals' bcc (110) faces, in which the substrate's metal changes"], "substrate": "The cell has Nb₈₀ and one adatom, in 11.33 × 12.24 Å at 90°, and is 25.0 Å high. It was cut from the bcc crystal (a = 3.271 Å in PBEsol), with close-packed rows along x, and its lowest 40 atoms are held. The slab is the vicinal (5 4 1) face, whose straight steps have no kinks and lie only four or five rows apart. The clean slab was relaxed in each semilocal method, also from one random shake, which found nothing lower by over 0.02 eV. No other reconstruction was tried, whatever the real face does.", "method": {"PBEsol": "Plane-wave PAW in the DFT code, with a cutoff of 420 eV (the middle of a smooth one), 3 × 3 k-points centred on Γ, Gaussian smearing of 0.15 eV extrapolated to zero, and a dipole correction. Sites and saddles were run without spin, unless a test of each found a lower magnetic state. Each site and saddle is converged to 0.03 eV/Å on DFT's own forces, and each saddle's DFT curvature along its path is negative or nearly zero, unless a doubt says otherwise. Forces had an SCF tolerance of 1e-6 eV an atom, which is looser than the default. Each energy had the default, and the program's search for lower electronic states. In a magnetic slab that search keeps the order of the slab's moments.", "r²SCAN+rVV10": "Converged in the same way at its own lattice constant (+0.7%), with a cutoff of 450 eV. Its points began at PBEsol's, and it had no search of its own for other sites or paths.", "RPBE": "Converged in the same way at its own lattice constant (+1.8%), with a cutoff of 420 eV. PBEsol's points didn't give its barriers, so it had a search of its own, from those paths.", "search": "The learned potential PET-MAD-S v1.6.0 and then PET-OMAD-S v1.0.0, corrected to this case's 33 PBEsol points, proposed the structures. From 26 unlike places it found 4 sites and traced 5 paths between sites, and 2 exchanges with one surface atom, of which DFT followed the lowest if it came within about 0.6 eV of the hops. Every energy here is DFT's, but which sites a saddle joins, and the stability of each point in other directions, rest on that corrected potential.", "left_out": "The energies have no zero-point or thermal part, and no spin–orbit coupling. The cell is neutral, and the surface has no defects but those named."}, "known_errors": ["Against 5 measured barriers along steps, r²SCAN+rVV10's median error is 35% (0.27 eV), and against 10 measured Ehrlich–Schwoebel barriers it is 0.15 eV (120% of their mean size), with 0.68 eV the worst. PBEsol's are 39% and 136%, and RPBE's 30% and 98%. Always guessing the median measured value would err by 18% and 0.05 eV (44%), so both miss our marks. It was noticed afterwards that one measured descent probably counts from a trap at the step's brink. Counted so, r²SCAN+rVV10's median error falls to 0.10 eV (85%), which still misses. Real steps have kinks, at which descent can be easier. On flat faces, mostly of metals, r²SCAN+rVV10's barriers have a median error of 26% against 87 measurements, which misses our mark of 20%.", "Against 26 measured adsorption energies of metal atoms, nearly all on metals, r²SCAN+rVV10's median error is 26% (0.53 eV; always guessing the measured median gives 15%), and it binds too strongly in 21. That misses our mark of 10%.", "A harder search from other starts, begun on another potential, was made for 7 random cases of this sort (1 slower one had not ended, and may do worse). It changed none of 27 barriers by over 0.03 eV, and 1 more had a value in only one of the searches. Rearranged structures are only met by chance, and it met one over 0.1 eV below the usual search's lowest in none of those cases.", "In 4 random cases at steps, one more layer with a finer k-mesh and more vacuum changed barriers by a mean of 0.02 eV (4% of their mean size) and at most 0.05 eV, and adsorption energies by a mean of 0.01 eV (1% or less of their mean size) and at most 0.01 eV. It changed one case's Ehrlich–Schwoebel barriers by more, from +0.09 to -0.06 eV by a hop, and from -0.07 to -0.16 by exchange. Wider terraces weren't tried. "], "meanings": "An adsorption energy is from the clean slab and the free atom, and is negative where the atom binds. The terrace's hop runs along the step, between the first and second rows behind the edge's own. A barrier for descending counts from the lowest site at the brink, or from the terrace's if the brink has none. An Ehrlich–Schwoebel barrier is the descent's saddle less that of the terrace's hop. In an exchange the adatom takes the place of an atom of the edge, and pushes it out to the step's foot. Exchange on the terrace and along the foot isn't covered, though on some (100) faces it is the terrace's easier move.", "doubts": ["Some of these results are doubtful; see the notes after them."], "energies_eV": {"barrier for hopping on the terrace": {"PBEsol": 0.469, "r²SCAN+rVV10": 0.466, "RPBE": 0.437}, "barrier for hopping along the step's foot": {"PBEsol": 0.482, "r²SCAN+rVV10": 0.459, "RPBE": 0.447}, "barrier for descending by a hop": {"PBEsol": 1.347, "r²SCAN+rVV10": 1.355, "RPBE": 1.212}, "Ehrlich–Schwoebel barrier, by a hop": {"PBEsol": 0.948, "r²SCAN+rVV10": 0.99, "RPBE": 0.846}, "barrier for descending by exchange": {"PBEsol": 0.538, "r²SCAN+rVV10": 0.521, "RPBE": 0.656}, "Ehrlich–Schwoebel barrier, by exchange": {"PBEsol": 0.139, "r²SCAN+rVV10": 0.155, "RPBE": 0.29}, "energy at the step's foot, from the terrace": {"PBEsol": -0.677, "r²SCAN+rVV10": -0.618, "RPBE": -0.483}, "adsorption energy at the step's foot": {"PBEsol": -7.49, "r²SCAN+rVV10": -6.719, "RPBE": -6.056}}, "agreement_between_methods": ["The barrier for hopping along the step's foot spans 0.035 eV among these 3 methods, or 8% of their mean size.", "The adsorption energy at the step's foot spans 1.434 eV among these 3 methods, or 21% of their mean size.", "Of descent by a hop and descent by exchange, descent by exchange is lower in PBEsol, r²SCAN+rVV10 and RPBE.", "They agree on the sign of each energy that more than one of them gives."], "rates_per_second": {"about": "At 25, 100, 250 and 400 °C, for crossing one copy of that saddle from the site that its barrier counts from, by transition-state theory with no tunnelling or recrossing. Every method takes PBEsol's prefactors, which treat the adatom alone, on a held slab, as a quantum harmonic oscillator. The prefactors haven't been checked against measurements, and an error of 0.1 eV in a barrier changes a rate 49-fold at 25 °C and 5.6-fold at 400 °C.", "hopping on the terrace": {"prefactor": "1.5e12, 1.5e12, 1.5e12, 1.5e12 (from vibrations of 1.5, 3.4 and 6.0 THz at the site, and 3.4 and 6.0 THz across the saddle)", "PBEsol": "1.8e4, 7.1e5, 4.7e7, 4.7e8", "r²SCAN+rVV10": "2.0e4, 7.8e5, 5.0e7, 5.0e8", "RPBE": "6.3e4, 1.9e6, 9.5e7, 8.2e8", "fastest_over_slowest": "3.5, 2.7, 2, 1.7"}, "hopping along the step's foot": {"prefactor": "2.1e12, 2.1e12, 2.1e12, 2.1e12 (from vibrations of 2.2, 2.6 and 5.3 THz at the site, and 2.6 and 5.5 THz across the saddle)", "PBEsol": "1.5e4, 6.5e5, 4.8e7, 5.2e8", "r²SCAN+rVV10": "3.7e4, 1.3e6, 8.0e7, 7.7e8", "RPBE": "5.9e4, 1.9e6, 1.0e8, 9.5e8", "fastest_over_slowest": "3.9, 3, 2.2, 1.8"}, "descending by a hop": {"prefactor": "1.6e12, 1.6e12, 1.6e12, 1.6e12 (from vibrations of 1.5, 3.3 and 6.0 THz at the site, and 3.2 and 5.9 THz across the saddle)", "PBEsol": "2.7e-11, 1.0e-6, 1.7e-1, 1.3e2", "r²SCAN+rVV10": "2.0e-11, 7.9e-7, 1.4e-1, 1.1e2", "RPBE": "5.1e-9, 6.7e-5, 3.3e0, 1.3e3", "fastest_over_slowest": "2.6e2, 85, 24, 12"}, "descending by exchange": {"prefactor": "1.5e12, 1.5e12, 1.5e12, 1.5e12 (assumed to be that for hopping on the terrace, so these rates may be tenfold off or more)", "PBEsol": "1.2e3, 8.3e4, 1.0e7, 1.4e8", "r²SCAN+rVV10": "2.4e3, 1.4e5, 1.5e7, 1.9e8", "RPBE": "1.3e1, 2.1e3, 7.4e5, 1.9e7", "fastest_over_slowest": "1.9e2, 67, 20, 10"}}, "sites_and_saddles_in_PBEsol": {"terrace site": {"nearest_neighbours_A": "1 Nb at 2.44, 1 Nb at 2.45, 1 Nb at 2.81, 1 Nb at 2.90", "distance_beyond_the_edge's_row_A": -3.88, "height_over_the_edge's_row_A": 1.89, "most_displaced_atom_of_the_slab": "Nb, by 0.15 Å", "adatom's_Bader_charge_e": -0.85, "adatom's_Hirshfeld_moment_muB": 0.0, "change_in_the_work_function_eV": -0.1, "atoms_around_the_adatom_A": "Rh 0.00 0.00 0.00; Nb -0.90 -1.69 -1.51; Nb 1.02 0.96 -2.00; Nb -1.81 0.96 -1.93; Nb 1.89 -1.64 -1.47; Nb 0.05 -0.77 -3.98"}, "saddle on the terrace": {"energy_over_the_terrace_site_eV": 0.469, "nearest_neighbours_A": "1 Nb at 2.40, 1 Nb at 2.41", "distance_beyond_the_edge's_row_A": -3.82, "height_over_the_edge's_row_A": 1.91, "most_displaced_atom_of_the_slab": "Nb, by 0.27 Å", "adatom's_Bader_charge_e": -0.82, "adatom's_Hirshfeld_moment_muB": 0.0, "change_in_the_work_function_eV": -0.08, "adatom's_rough_share_of_the_motion_along_the_path": 0.95, "atoms_around_the_adatom_A": "Rh 0.00 0.00 0.00; Nb 0.52 -1.74 -1.57; Nb -0.51 1.10 -2.08; Nb -2.25 -1.56 -1.46; Nb 2.26 0.96 -1.92; Nb 3.30 -1.66 -1.52; Nb -3.30 1.04 -2.02"}, "site at the brink": {"energy_over_the_terrace_site_eV": 0.07, "nearest_neighbours_A": "1 Nb at 2.41, 1 Nb at 2.47, 1 Nb at 2.83, 1 Nb at 2.86", "distance_beyond_the_edge's_row_A": -1.14, "height_over_the_edge's_row_A": 1.84, "most_displaced_atom_of_the_slab": "Nb, by 0.16 Å", "adatom's_Bader_charge_e": -0.85, "adatom's_Hirshfeld_moment_muB": 0.0, "change_in_the_work_function_eV": -0.05, "atoms_around_the_adatom_A": "Rh 0.00 0.00 0.00; Nb -0.84 -1.62 -1.58; Nb 1.01 1.06 -1.98; Nb -1.82 1.02 -1.91; Nb 1.97 -1.43 -1.50; Nb 0.09 -0.74 -3.95"}, "saddle of the descent by a hop": {"energy_over_the_terrace_site_eV": 1.417, "nearest_neighbours_A": "2 Nb at 2.37", "distance_beyond_the_edge's_row_A": 0.84, "height_over_the_edge's_row_A": 1.57, "most_displaced_atom_of_the_slab": "Nb, by 0.13 Å", "adatom's_Bader_charge_e": -0.66, "adatom's_Hirshfeld_moment_muB": 0.0, "change_in_the_work_function_eV": 0.01, "adatom's_rough_share_of_the_motion_along_the_path": 0.87, "atoms_around_the_adatom_A": "Rh 0.00 0.00 0.00; Nb 1.50 0.55 -1.74; Nb -1.54 0.51 -1.73; Nb 0.45 3.04 -2.04; Nb 0.46 -1.39 -3.39; Nb -0.45 1.27 -4.02"}, "saddle of the descent by exchange": {"energy_over_the_terrace_site_eV": 0.608, "nearest_neighbours_A": "1 Nb at 2.34, 1 Nb at 2.49, 1 Nb at 2.67", "distance_beyond_the_edge's_row_A": -0.77, "height_over_the_edge's_row_A": 0.88, "most_displaced_atom_of_the_slab": "Nb, by 1.38 Å, with its neighbours 1 Rh at 2.34, 1 Nb at 2.48, 1 Nb at 2.66 Å", "adatom's_Bader_charge_e": -1.03, "adatom's_Hirshfeld_moment_muB": 0.0, "change_in_the_work_function_eV": 0.02, "adatom's_rough_share_of_the_motion_along_the_path": 0.58, "atoms_around_the_adatom_A": "Rh 0.00 0.00 0.00; Nb 0.04 -2.27 -0.59; Nb -1.29 1.78 -1.19; Nb 1.75 1.68 -1.11; Nb 0.67 -0.22 -2.83; Nb 2.73 -0.95 -0.68; Nb -2.98 -0.83 -0.77; Nb -2.15 -0.15 -3.08; Nb -1.26 -2.88 -2.62"}, "site at the step's foot": {"energy_over_the_terrace_site_eV": -0.677, "nearest_neighbours_A": "1 Nb at 2.43, 1 Nb at 2.66, 1 Nb at 2.67, 1 Nb at 2.85", "distance_beyond_the_edge's_row_A": 2.56, "height_over_the_edge's_row_A": -0.23, "most_displaced_atom_of_the_slab": "Nb, by 0.13 Å", "adatom's_Bader_charge_e": -0.98, "adatom's_Hirshfeld_moment_muB": 0.0, "change_in_the_work_function_eV": 0.04, "atoms_around_the_adatom_A": "Rh 0.00 0.00 0.00; Nb 0.96 0.69 -2.13; Nb -0.91 -1.98 -1.52; Nb -0.93 2.49 -0.20; Nb -1.93 0.67 -1.99; Nb 1.84 2.44 -0.26; Nb 1.90 -1.95 -1.51; Nb 0.00 -1.07 -4.04"}, "saddle along the step's foot": {"energy_over_the_terrace_site_eV": -0.195, "nearest_neighbours_A": "1 Nb at 2.38, 1 Nb at 2.61, 1 Nb at 2.63", "distance_beyond_the_edge's_row_A": 2.58, "height_over_the_edge's_row_A": -0.24, "most_displaced_atom_of_the_slab": "Nb, by 0.25 Å", "adatom's_Bader_charge_e": -0.95, "adatom's_Hirshfeld_moment_muB": 0.0, "change_in_the_work_function_eV": 0.07, "adatom's_rough_share_of_the_motion_along_the_path": 0.89, "atoms_around_the_adatom_A": "Rh 0.00 0.00 0.00; Nb -0.39 0.76 -2.22; Nb 0.69 -1.99 -1.53; Nb 0.57 2.56 -0.19; Nb 2.45 0.68 -1.92; Nb -2.10 -1.93 -1.48; Nb -2.20 2.56 -0.24; Nb -3.18 0.69 -2.00"}}, "clean_surface": {"work_function_eV": {"PBEsol": 4.31, "r²SCAN+rVV10": 4.35, "RPBE": 4.05}, "largest_Hirshfeld_moment_of_an_atom_muB": {"PBEsol": 0.0, "r²SCAN+rVV10": 0.54, "RPBE": 0.13}}, "free_atom": {"moment_muB": {"PBEsol": 3.0, "r²SCAN+rVV10": 3.0, "RPBE": 3.0}}, "notes_on_the_results": {"doubts": ["For the terrace site, saddle on the terrace and site at the step's foot, the program warned in r²SCAN+rVV10 that it couldn't confirm the electronic state as the lowest.", "The clean slab is magnetic in r²SCAN+rVV10 (up to 0.54 μB on an atom) and RPBE (up to 0.13 μB on an atom), but not in PBEsol. That magnetism may be an error of the functional, which its values then carry."]}, "run_times": ["r²SCAN+rVV10 relaxation of a bulk metal in the DFT code (1 atoms): 10 s on 8 vCPUs (AMD EPYC).", "r²SCAN+rVV10 relaxation of a clean slab (80 atoms): 3,319 s on 16 vCPUs (AMD EPYC).", "PBEsol relaxation of a bulk metal in the DFT code (1 atoms): 8 s on 8 vCPUs (AMD EPYC).", "PBEsol relaxation of a clean slab, 2 runs (80 atoms): 284 to 636 s each on 16 vCPUs (AMD EPYC).", "search for sites and paths on the learned potential PET-MAD-S v1.6.0 (81 atoms): 534 s on 8 vCPUs (AMD EPYC).", "PBEsol single points that steer the search in the DFT code, 7 runs (81 atoms): 18 to 25 s each on one H100.", "search for sites and paths on the learned potential PET-OMAD-S v1.0.0, corrected to the DFT points so far, 5 runs (81 atoms): 113 to 525 s each on 8 vCPUs (AMD EPYC, Intel Xeon).", "PBEsol points that settle a minimum, and its search for lower states, in the DFT code, 3 runs (81 atoms): 41 to 45 s each on one H100.", "PBEsol points that settle a saddle, and its search for lower states, in the DFT code, 4 runs (81 atoms): 38 to 58 s each on one H100.", "PBEsol single point of a clean slab, with the search for lower states, in the DFT code (80 atoms): 527 s on 16 vCPUs (AMD EPYC).", "PBEsol states of a free atom in the DFT code (1 atoms): 15 s on 8 vCPUs (AMD EPYC).", "PBEsol single points for the adatom's vibrations in the DFT code, 6 runs (81 atoms): 22 to 29 s each on one H100.", "r²SCAN+rVV10 single point of a clean slab, with the search for lower states, in the DFT code (80 atoms): 2,177 s on 16 vCPUs (AMD EPYC).", "r²SCAN+rVV10 states of a free atom in the DFT code (1 atoms): 35 s on 8 vCPUs (AMD EPYC).", "r²SCAN+rVV10 points that settle a minimum, and its search for lower states, in the DFT code, 3 runs (81 atoms): 120 to 126 s each on one H100.", "r²SCAN+rVV10 points that settle a saddle, and its search for lower states, in the DFT code, 4 runs (81 atoms): 101 to 170 s each on one H100.", "RPBE relaxation of a bulk metal in the DFT code (1 atoms): 8 s on 8 vCPUs (AMD EPYC).", "RPBE relaxation of a clean slab, 2 runs (80 atoms): 337 to 969 s each on 16 vCPUs (AMD EPYC).", "RPBE single point of a clean slab, with the search for lower states, in the DFT code (80 atoms): 1,396 s on 16 vCPUs (AMD EPYC).", "RPBE states of a free atom in the DFT code (1 atoms): 13 s on 8 vCPUs (AMD EPYC).", "RPBE points that settle a minimum, and its search for lower states, in the DFT code, 3 runs (81 atoms): 68 to 97 s each on one H100.", "RPBE points that settle a saddle, and its search for lower states, in the DFT code, 5 runs (81 atoms): 59 to 82 s each on one H100.", "RPBE single points that steer the search in the DFT code (81 atoms): 36 s on one H100."]}